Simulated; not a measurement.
{"formula": "Cr5B3", "space_group": "I4/mcm", "property": "relaxed structure and ground state", "method": {"name": "optB88-vdW", "program": "VASP 6.6.1", "in_general": "The crystal is relaxed with density functional theory in VASP, a plane-wave PAW code, using optB88-vdW, a nonlocal van der Waals functional, with spin. DFT starts from a learned potential's guess (PET-MAD or PET-OMat) where that lies near the starting structure, and from the starting structure too where the guess goes far. A few collinear magnetic orders are tried wherever a moment survives, and the relaxation keeps the starting symmetry unless such an order lowers it. All this is at 0 K, for perfectly ordered crystals, without zero-point energy, spin–orbit coupling or a Hubbard U. VASP gives the energies, forces and stresses, and our own optimiser moves the atoms and the cell, with the stress corrected for the finite cutoff."}, "structure": {"cell": {"a": 5.435, "c": 9.94}, "sites": [["Cr", "4c", 0, 0, 0], ["Cr", "16l", 0.1714, 0.6714, 0.1464], ["B", "4a", 0, 0, 0.25], ["B", "8h", 0.3823, 0.8823, 0]], "relaxed_in": "optB88-vdW", "starting_structure": "a calculated one from the Materials Project", "before_relaxation": {"space_group": "I4/mcm", "cell": {"a": 5.41, "c": 9.864}, "sites": [["Cr", "4c", 0, 0, 0], ["Cr", "16l", 0.1711, 0.6711, 0.146], ["B", "4a", 0, 0, 0.25], ["B", "8h", 0.3819, 0.8819, 0]]}}, "values": {"volume_Å3_per_atom": 9.18, "density_g_per_cm3": 6.61, "formation_energy_eV_per_atom": -0.382, "band_gap_eV": 0.0, "magnetic_order": "none"}, "notes_on_the_results": {"notes": ["Relaxed Cr₅B₃: space group I4/mcm, 16 atoms in the primitive cell, 9.18 Å³ per atom, 6.61 g/cm³", "Neighbours: Cr1 has 6 B (4 at 2.17 and 2 at 2.48 Å) and 8 Cr at 2.48 Å [CrB₆ octahedron, uneven bonds]. Cr2 has 5 B (2 at 2.16, 1 at 2.18 and 2 at 2.26 Å) and 11 Cr at 2.39 to 2.91 Å. B1 has 10 Cr (8 at 2.26 and 2 at 2.48 Å). B2 has 1 B at 1.81 Å and 8 Cr (4 at 2.16, 2 at 2.17 and 2 at 2.18 Å).", "Formation energy: −0.382 eV per atom, from antiferromagnetic bcc Cr (space group Im-3m) and α-rhombohedral B (space group R-3m).", "Magnetism: no moments. No lower state came from starting with parallel or opposed spins.", "Band gap (optB88-vdW): none, so it is a metal. The density of states at the Fermi level, averaged over about 0.1 eV, is 0.78 per eV per atom."]}, "run_times": {"this_calculation": ["The learned potential PET-OMat, first guess at the structure, which DFT may not use (16 atoms): 9 s on 4 vCPUs (AMD EPYC).", "VASP, optB88-vdW single point, 19 runs: from 57 s (16 atoms, 200 k-points, light settings) to 7.3 min (32 atoms, 100 k-points, spin-polarised, light settings) on 32 vCPUs, summing to 59 min.", "The learned potential PET-OMat, finite-difference Hessian to precondition DFT's relaxation, 2 runs (16 atoms): 9 s each on 4 vCPUs (AMD EPYC).", "VASP, optB88-vdW relaxation, 2 runs (16 atoms, 3 steps): 4.4 min (147 k-points) and 4.5 min (300 k-points) on 32 vCPUs (AMD EPYC).", "VASP, optB88-vdW single point with band energies (16 atoms, 288 k-points, bands at 90 k-points): 3.3 min on 32 vCPUs (Intel Xeon).", "Together these used 38 vCPU-hours."]}}